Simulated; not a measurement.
{"formula": "TiSn2O4", "space_group": "P4_2/mbc", "property": "point defect", "of": {"defect": "interstitial H"}, "method": {"name": "DD-RSH-CAM supercell at one k-point, with the atoms held where r²SCAN left them after a search in PBEsol, and corrected for its size", "program": "VASP 6.6.1, with our DFT code for the band gap and the permittivities, and pydefect 0.10.1 for the correction", "known_error": "This sort of defect wasn't checked systematically, but donors' levels deeper than 0.1 eV were 0.4 eV from measured ones on average, and anion vacancies' 0.2 eV."}, "notes": ["Charges from +1 to −1 were calculated, in a supercell of 56 atoms whose images lie 10.4 Å apart. There, at one mean-value k-point, away from Γ, VASP relaxed 13 defect structures with PBEsol, and then, with r²SCAN, the best at each charge that the defect held. A relaxation stops, often at its first step in the second functional, once it is predicted to gain under 4 meV more in the first or 8 meV in the second, and that gain is counted. One that runs out of steps may have up to 50 meV left. The size correction (after Kumagai and Oba) uses a static permittivity of 22 to over 200 by axis.", "VASP then ran DD-RSH-CAM on four of the defect's structures and on the perfect cell, with the atoms held. Those are the states that were stable in r²SCAN or might become so, and the hybrid hasn't tested any other charge. The valence-band top is the perfect cell's highest level, moved by r²SCAN's step from its k-point to the true top, and the gap of 2.3 eV is DD-RSH-CAM's by our DFT code. These values leave out spin–orbit coupling, which hardly changes the ground state's gap. DD-RSH-CAM's share of exact exchange falls from 100% at short range to 15% at long range, which is the inverse of the crystal's electronic permittivity, and is half way between at 0.4 Å. Where a band edge is made of d levels whose shell isn't full, DD-RSH-CAM's gap can be far too wide: by 1 to 3 eV in the monoxides from MnO to NiO (Liu et al., 2020, J. Phys.: Condens. Matter 32, 015502). In our tests it is 0.7 eV too wide in TiO₂, whose shell is empty, and in LiCoO₂, whose cobalt has no moment, it is 6.5 eV where HSE06 gives 4.2.", "Only its likeliest places were calculated, so a lower one may have been missed. Only the nearest neighbours are listed, so longer bonds may be left out.", "The remaining notes are on the crystal's structure and ground state.", "The gap in r²SCAN is typically 20 to 30% too narrow, by our tests."], "caution": "Some of these results are doubtful; see the notes after them.", "values": {"host_band_gap_eV": 2.32, "stable_charges": null, "transition_levels": [{"charges": "+1/0", "above_valence_band_eV": null, "below_conduction_band_eV": null}]}, "structure": {"cell": {"a": 8.535, "c": 5.922}, "sites": [["Ti", "4d", 0, 0.5, 0.25], ["Sn", "8h", 0.148, 0.1633, 0], ["O", "8g", 0.3366, 0.8366, 0.25], ["O", "8h", 0.0979, 0.6191, 0]], "relaxed_in": "r²SCAN", "starting_structure": "a calculated one from the Materials Project"}, "ground_state": {"method": "r²SCAN", "program": "our DFT code", "energy_above_hull_meV_per_atom": 23, "magnetic_order": "none"}, "notes_on_the_results": {"notes": ["The study in r²SCAN has these doubts. An electron traps itself beside it by 0.35 eV, and in the perfect crystal by 0.31 eV, so the defect hardly binds it, and the energy and levels at a charge of 0 aren't counted. The hybrid ran only on its structures, so a level beside a charge of 0 isn't settled here either.", "As the Fermi level rises through the gap, the defect's charge seems to go from +1 to 0. (+1/0) isn't settled, and came out 1.59 eV above the valence-band top and 0.73 eV below the conduction-band bottom. No negative state was found to be stable in the gap (though the crossing (0/−1) lies only 0.25 eV inside the conduction band).", "Counting from the valence-band top, the study from r²SCAN's energies, in HSE06's gap of 2.0 eV, has (+1/0) at 1.61 eV; (0/−1) unsettled at 1.73 eV. That puts (+1/0) 0.35 eV below HSE06's conduction-band bottom. That study's energy at a charge of 0 isn't plain r²SCAN's, whose self-interaction tends to spread a carrier. The trapped electron's energy is taken from its orbital, as calculated in the same structure without that carrier. Not all of that study's levels are settled.", "At a charge of +1, it has 1 O at 0.98 Å. At a charge of 0, with one unpaired electron and 81% of the atoms' spin on one Ti, it has 1 O at 0.98 Å.", "At a charge of 0, DD-RSH-CAM leaves a force of 1.3 eV/Å, net of any in the perfect cell, on an atom, so that state might gain up to some tenths of an eV by relaxing. With self-interaction taken out, the study in r²SCAN traps an electron 0.35 eV from the conduction-band bottom, at a charge of 0. Methods can differ by half an eV or more on such a carrier, even on one structure."]}, "run_times": {"this_property": ["Our DFT code, r²SCAN DFPT permittivity and Born charges with their ground state (28 atoms, 54 k-points, further k-points of its own for the field's response): 76 s on 16 vCPUs (AMD EPYC).", "Our DFT code, RPA@r²SCAN dielectric matrix at one q-point with its ground state (28 atoms, 2 k-points, 1,799 empty bands, 150 eV screening cutoff): 79 s on 16 vCPUs (AMD EPYC).", "Our DFT code, DD-RSH-CAM single point (28 atoms, 54 k-points): 3.9 min on 16 vCPUs (AMD EPYC).", "Our DFT code, DD-RSH-CAM's screened stand-in single point with band energies (28 atoms, 54 k-points, bands at 1 k-point): 4.3 min on 16 vCPUs (AMD EPYC).", "Our DFT code, r²SCAN single point (28 atoms, 24 k-points): 16 s on 4 vCPUs (Intel Xeon 6975P-C).", "Our DFT code, HSE06 single point with band energies (28 atoms, 54 k-points, bands at 1 k-point): 4.2 min on 16 vCPUs (AMD EPYC).", "Our DFT code, r²SCAN single point with band energies (28 atoms, 54 k-points, bands at 4 k-points): 20 s on 4 vCPUs (AMD EPYC).", "Our DFT code, r²SCAN DFPT Γ-point phonons, permittivity and Born charges with their ground state (28 atoms, 54 k-points, further k-points of its own for the field's response): 3.7 min on 16 vCPUs (AMD EPYC).", "Our DFT code, r²SCAN DFPT Γ-point phonons with their ground state (28 atoms, 192 k-points): 12 min on 16 vCPUs (Intel Xeon).", "pydefect, finite-size charge corrections, 21 runs: 2 to 3 s each on 4 vCPUs, summing to 52 s.", "Its runs, timed or not, include those on the perfect crystal, and the semilocal search for the defect's structures."]}}